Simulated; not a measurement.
{"formula": "MgGa2", "space_group": "P6_3/mmc", "property": "shifts of the vibrations at Γ with pressure", "method": {"name": "harmonic modes at Γ, from force constants by perturbation theory in r²SCAN, in cells with 2% less and more volume, with the shape and atoms relaxed", "program": "The DFT code, with our own scripts for the modes and their slopes", "known_error": "In our only test on a metal, Sb, the slope was nearly twice the measured one, while in 14 insulators without moments, half of 62 measured slopes, all under 10 cm⁻¹ per GPa, were met within 0.4."}, "notes": ["A Grüneisen parameter is −d ln ν/d ln V, and a slope is that times the frequency over the bulk modulus, both at zero pressure and 0 K.", "In our tests, two codes' Grüneisen parameters differed by up to 0.15 for lines above 170 cm⁻¹, and mostly by up to 0.4 for those from 90 to 150, and none under 90 was compared. For a line near 90 cm⁻¹ that pressure softens fast, they were −5.9 and −4.4.", "In our tests on 20 non-magnetic metals in r²SCAN, 1.5 times the k-points along each axis changed the highest line's Grüneisen parameter by 3% or less in 18, and by 10 and 14% in the other two.", "The k-points can move a metal's low modes far: in our tests a denser mesh raised one by half in one metal, and made a large imaginary one real in another."], "caution": "Some of these results are doubtful; see the notes after them.", "values": {"highest_mode_slope_cm-1_per_GPa": 5.8, "highest_mode_gruneisen_parameter": 1.57, "least_gruneisen_parameter_of_modes_from_50_cm-1": 1.0, "modes": [{"frequency_cm-1": 95, "symmetry": "E2u", "allowed_in": "neither Raman nor infrared", "gruneisen_parameter": 1.4, "slope_cm-1_per_GPa": 2.1, "kinetic_energy_and_motion": "Ga 100%"}, {"frequency_cm-1": 137, "symmetry": "B1g", "allowed_in": "neither Raman nor infrared", "gruneisen_parameter": 1.0, "slope_cm-1_per_GPa": 2.3, "kinetic_energy_and_motion": "Ga 98%"}, {"frequency_cm-1": 145, "symmetry": "E2g", "allowed_in": "Raman", "gruneisen_parameter": 2.0, "slope_cm-1_per_GPa": 4.7, "kinetic_energy_and_motion": "Mg 63%, Ga 37%"}, {"frequency_cm-1": 148, "symmetry": "A2u", "allowed_in": "infrared", "gruneisen_parameter": 2.4, "slope_cm-1_per_GPa": 5.9, "kinetic_energy_and_motion": "Mg 85%"}, {"frequency_cm-1": 149, "symmetry": "B2u", "allowed_in": "neither Raman nor infrared", "gruneisen_parameter": 2.1, "slope_cm-1_per_GPa": 5.3, "kinetic_energy_and_motion": "Ga 100%"}, {"frequency_cm-1": 156, "symmetry": "A1g", "allowed_in": "Raman", "gruneisen_parameter": 1.6, "slope_cm-1_per_GPa": 4.2, "kinetic_energy_and_motion": "Ga 100%"}, {"frequency_cm-1": 203, "symmetry": "E1g", "allowed_in": "Raman", "gruneisen_parameter": 1.56, "slope_cm-1_per_GPa": 5.2, "kinetic_energy_and_motion": "Ga 100%"}, {"frequency_cm-1": 203, "symmetry": "E1u", "allowed_in": "infrared", "gruneisen_parameter": 1.83, "slope_cm-1_per_GPa": 6.1, "kinetic_energy_and_motion": "Mg 85%"}, {"frequency_cm-1": 208, "symmetry": "B1g", "allowed_in": "neither Raman nor infrared", "gruneisen_parameter": 1.76, "slope_cm-1_per_GPa": 6.0, "kinetic_energy_and_motion": "Mg 98%"}, {"frequency_cm-1": 225, "symmetry": "E2g", "allowed_in": "Raman", "gruneisen_parameter": 1.57, "slope_cm-1_per_GPa": 5.8, "kinetic_energy_and_motion": "Ga 63%, Mg 37%"}], "bulk_modulus_GPa": 61, "percent_change_of_axes_for_1_percent_of_volume": {"a": 0.28, "c": 0.44}}, "structure": {"cell": {"a": 4.283, "c": 6.937}, "sites": [["Mg", "2b", 0, 0, 0.25], ["Ga", "4f", "1/3", "2/3", 0.0533]], "relaxed_in": "r²SCAN", "starting_structure": "a measured one from the Crystallography Open Database"}, "ground_state": {"method": "r²SCAN", "program": "dft", "energy_above_hull_meV_per_atom": 0, "magnetic_order": "none"}, "notes_on_the_results": {"notes": ["If it's really a metal, free electrons largely hide the infrared lines.", "Its harmonic spectrum, by frozen waves, has a mode of 21i cm⁻¹ at M, so the crystal may distort at 0 K, and all of this is for the undistorted structure."]}, "run_times": {"this_property": ["r²SCAN relaxation in a fixed cell, 5 runs (6 atoms, 1,008 k-points): from 5 s (1 step) to 8 s (3 steps) on 16 vCPUs (AMD EPYC), summing to 32 s.", "r²SCAN DFPT Γ-point phonons with their ground state, 3 runs (6 atoms, 1,008 k-points): 98 s to 1.9 min each on 16 vCPUs (AMD EPYC), summing to 5.4 min.", "Together these used 94 vCPU-minutes."]}}